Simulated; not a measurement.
{"formula": "C6H7N5O4S", "space_group": "P-1", "property": "Bader charges", "method": {"name": "r²SCAN+rVV10, with Bader's analysis of the density", "program": "our DFT code", "known_error": "In our tests on over 100 crystals, our DFT code's and VASP's mean charges of an element differed by 0.01 e in the median, and by about 0.3 e at most, in perchlorates, where our DFT code's match a calculation with all the electrons."}, "notes": ["Sites are numbered by element in the order of the structure's list, and are given only where an element's atoms differ by 0.05 e or more.", "A Bader charge is not an oxidation state: in a salt it's usually smaller, and in an alloy it also counts how the atoms share the space.", "Our own script averages the atoms' charges, and gives any maximum of the density on a bond between two like atoms of a non-metal or metalloid to those atoms.", "The remaining notes are on the crystal's structure and ground state.", "In a crystal of molecules, the gap in r²SCAN+rVV10 was typically 35 to 45% narrower than by G₀W₀ in our tests."], "values": {"mean_charges_e": {"C": 0.35, "H": 0.35, "O": -1.39, "N": -0.6, "S": 4.03}, "charges_of_unlike_sites_e": {"C1": 0.51, "C2": 0.04, "C3": 0.02, "C4": 0.49, "C5": 0.02, "C6": 1.03, "H1": 0.2, "H2": 0.14, "H3": 0.55, "H4": 0.18, "H5": 0.13, "H6": 0.57, "H7": 0.66, "O1": -1.41, "O2": -1.42, "O3": -1.32, "O4": -1.41, "N1": -1.36, "N2": -0.64, "N3": -0.63, "N4": -0.06, "N5": -0.32}, "mean_basin_volumes_Å3": {"C": 9.5, "H": 3.9, "O": 17.0, "N": 13.3, "S": 3.6}}, "structure": {"cell": {"a": 6.393, "b": 7.524, "c": 10.047, "alpha": 77.11, "beta": 75.08, "gamma": 77.94}, "sites": [["C", "2i", 0.2113, 0.2478, 0.3222], ["C", "2i", 0.2122, 0.1471, 0.2234], ["C", "2i", 0.2291, 0.2347, 0.0839], ["C", "2i", 0.2377, 0.5175, 0.1513], ["C", "2i", 0.2401, 0.4236, 0.0478], ["C", "2i", 0.2394, 0.1268, 0.9787], ["H", "2i", 0.2007, 0.1885, 0.4313], ["H", "2i", 0.2004, 0.0017, 0.2558], ["H", "2i", 0.2263, 0.5045, 0.3572], ["H", "2i", 0.2466, 0.6635, 0.1324], ["H", "2i", 0.2525, 0.4963, 0.9407], ["H", "2i", 0.2679, 0.0382, 0.691], ["H", "2i", 0.3333, 0.4661, 0.6349], ["O", "2i", 0.203, 0.7029, 0.4274], ["O", "2i", 0.2527, 0.9142, 0.5633], ["O", "2i", 0.2863, 0.5917, 0.6601], ["O", "2i", 0.4337, 0.2953, 0.5404], ["N", "2i", 0.2256, 0.4278, 0.2836], ["N", "2i", 0.2463, 0.9416, 0.0075], ["N", "2i", 0.2463, 0.1945, 0.8435], ["N", "2i", 0.2563, 0.8916, 0.8891], ["N", "2i", 0.2559, 0.0443, 0.7944], ["S", "2i", 0.3295, 0.737, 0.5189]], "relaxed_in": "r²SCAN+rVV10", "starting_structure": "a measured one from the Crystallography Open Database"}, "ground_state": {"method": "r²SCAN+rVV10", "program": "our DFT code", "energy_above_hull_meV_per_atom": 238, "magnetic_order": "none"}, "notes_on_the_results": {"notes": ["The remaining notes are on the crystal's structure and ground state.", "Its volume ends 6% smaller than in the measured structure from which it began. The calculation leaves out thermal and zero-point expansion."]}, "run_times": {"this_property": ["Our DFT code, r²SCAN+rVV10 single point with Bader charges (46 atoms, 90 k-points): 16 s on 16 vCPUs (AMD EPYC)."]}}